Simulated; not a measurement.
{"formula": "Sc6As2S", "space_group": "C2/m", "property": "magnetic moments under pressure", "method": {"name": "r²SCAN, from cells of slightly less and more volume with the shape and atoms relaxed, at 0 K", "program": "dft", "known_error": "In our tests of r²SCAN on three strongly magnetic metals, the net moment's fall with pressure was within 12% of the measured one in two of them, but three times too small in YFe₂, and in 29 crystals whose d ln m/d ln V was 1 or more, another meta-GGA found no magnetic order in half, and typically differed by a factor of two in the rest."}, "caution": "The crystal's structure or ground state is in some doubt; see the notes after the results.", "structure": {"cell": {"a": 11.254, "b": 3.751, "c": 8.665, "beta": 90.43}, "sites": [["Sc", "4i", 0.0657, 0, 0.2757], ["Sc", "4i", 0.3574, 0, 0.0586], ["Sc", "4i", 0.3571, 0, 0.4474], ["As", "4i", 0.2516, 0, 0.7507], ["S", "2a", 0, 0, 0]], "relaxed_in": "r²SCAN", "starting_structure": "a calculated one from the Alexandria database"}, "values": {"log_moment_slope_with_log_volume": 1.44, "hydrostatic_bulk_modulus_GPa": 80.9}, "ground_state": {"method": "r²SCAN", "program": "dft", "energy_above_hull_meV_per_atom": 3, "magnetic_order": "antiferromagnetic", "kind_of_order_is_decided_in_this_method": false}, "notes_on_the_results": {"notes": ["With 2% less and more volume (steps of 0.02 in ln V), and the shape and atoms relaxed, in the same magnetic order, the pressure changes by +1.70 and −1.54 GPa, which is a bulk modulus of 80.9 GPa. Each 1% of volume changes a by 0.52%, b by 0.25% and c by 0.23%, and the angles too.", "The integral of the spin density's size, which is 0.25 μB per atom, changes by −2.71% when squeezed and by +3.06% when stretched, so d ln m/d ln V is 1.44.", "The remaining notes are on the crystal's structure and ground state.", "The magnetic order is undecided, since the lowest states are too close to rank with confidence. DFT often gives a metal weak moments that the real one lacks, so this one's may not be real."]}, "run_times": {"this_property": ["r²SCAN relaxation in a fixed cell, 9 runs (18 atoms, 240 k-points, spin-polarised): from 61 s (2 steps) to 2.2 min (4 steps) on 16 vCPUs (AMD EPYC), summing to 14 min."]}}